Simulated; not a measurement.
{"property": "adsorption energy", "adsorbate": "NO", "adsorbate_name": "nitric oxide", "adsorbate_formula": "NO", "surface": "a free monolayer of WS₂", "series": ["Adsorption of light diatomic gases on a free monolayer of WS₂, changing the molecule", "Adsorption of NO on layered materials, changing the material"], "definition": "The energy of the slab with one adsorbate, less those of the relaxed clean slab and the free adsorbate, so that a negative one means binding. It has no zero-point, thermal or spin–orbit term.", "method": "Plane-wave PAW DFT, with a dipole correction and Gaussian smearing of 0.01 eV, extrapolated to none. r²SCAN+rVV10 relaxed the slabs at a cutoff of 570 eV with a shifted 2×2 mesh. rev-vdW-DF2, RPBE-D3, HSE06-D3 and ωB97M-V are self-consistent single points on those structures, at 510 eV (570 for ωB97M-V). D3 is the dftd3 library's, with zero damping for RPBE and Becke–Johnson damping for HSE06. The free adsorbate is in a box, at Γ. The DFT code's cutoffs are the middle of a smooth edge, and its single points have its search for lower electronic states. Its runs with the adsorbate are spin-polarised, with the total moment held.", "slab": "The sheet has the bulk crystal's lattice, and one atom is held so that it can't drift. Its cell has 32 S and 16 W, and one adsorbate on one side, which is 0.72 per nm².", "search": "The learned potential PET-MAD with D3 proposed poses from 80 starts and 24 further moves. DFT took a few steps in 11 trials, and went on to relax 5. The search was for the whole molecule, and didn't look for its reactions, whose products may lie much lower. Starts were put in contact, so a barrier may lie between the gas and a structure here.", "known_errors": "Against 9 measured energies of hydrocarbons, N₂ and CO on graphite or graphene, r²SCAN+rVV10 passed our check. It missed them by 0.01 eV on average (3% of their mean), and changes between like cases by 0.02 eV (7%). The other methods' errors in the energies were 6% in rev-vdW-DF2 and 6% in RPBE-D3. None of those adsorbates was a radical or a reactive fragment, so this case counts as unchecked. In 76 adsorptions of molecules on silicon and, less often, its oxide and nitride, mostly weak ones, the mean differences from our values corrected to CCSD(T) were 8% (0.05 eV) for r²SCAN+rVV10, 10% for rev-vdW-DF2, 12% for ωB97M-V, 15% for RPBE-D3 and 17% for HSE06-D3. In 70 random cases, two searches that were at least as thorough as this one differed by over 0.05 eV in five (by up to 1.2 eV, or about 50%), and in a sixth only one of them found a minimum with the molecule whole. So a lower structure is missed in a few per cent or more. In 25 cases, 1.3 to 2 times the area moved the energy by 0.02 eV on average (1%), and 0.19 at most. In 27 cases on nine crystalline faces, a slab half as thick again moved it by 0.01 eV on average (1%) and 0.08 at most, but on rutile TiO₂(110) the thickness moved it by up to 0.3 eV (12%).", "adsorption_energy_eV": {"r²SCAN+rVV10": -0.13, "rev-vdW-DF2": -0.13, "RPBE-D3": -0.13, "HSE06-D3": -0.15, "ωB97M-V": -0.12}, "agreement": "The 5 functionals agree on the sign. They span 0.03 eV, or 23% of r²SCAN+rVV10's value.", "in_r²SCAN+rVV10": {"geometry": {"about": "A bond here is a distance within 0.4 Å of the sum of two covalent radii, or 0.3 Å with H.", "binding": "No atom of it is within bonding distance of the surface, and it has no ordinary hydrogen bond.", "pair_that_comes_nearest_to_a_bond_ang": {"adsorbate N to surface S": 3.16}, "height_of_its_lowest_N_over_the_outermost_S_ang": 2.87, "its_most_changed_bonds_free_and_adsorbed_ang": {"N–O": [[1.146, 1.147]]}, "largest_move_in_the_slab_but_for_H_ang": {"S": 0.01}, "shortest_distance_to_its_periodic_images_ang": 11.56}, "parts_of_the_energy_eV": {"straining_the_slab": 0.0, "straining_the_adsorbate": 0.0, "joining_the_two_in_those_shapes": -0.13}, "rVV10's_term_within_the_whole_eV": -0.09, "bader_charges_e": {"net_on_the_adsorbate's_atoms": -0.01}, "dipole_of_the_free_adsorbate_debye": 0.18, "shift_of_the_vacuum_level_on_adsorption_eV": -0.02, "moments_muB": {"free_adsorbate": 1.0, "clean_slab": 0.0, "slab_with_the_adsorbate": 1.0, "of_which_on_the_adsorbate_by_hirshfeld": 0.98}, "vibrations": {"about": "Harmonic and unscaled. The slab is fixed. Modes against the surface are rough, and those under 100 cm⁻¹ aren't listed.", "free_per_cm": [1957], "adsorbed_per_cm": [1927, 105], "change_of_zero_point_energy_on_adsorption_eV": 0.02}, "structure": {"about": "In Å, from the slab's nearest atom, with z along the outward normal.", "cell_ang": [[12.682, 0.0, 0.0], [-6.341, 10.983, 0.0], [0.0, 0.0, 20.0]], "adsorbate": ["N -0.77 -1.07 2.88", "O -0.12 -1.99 3.07"], "nearest_atoms_of_the_slab": ["S 0.00 0.00 0.00", "S -1.59 -2.75 0.00", "S 1.58 -2.75 0.00", "S -3.17 0.00 0.00", "W 0.00 -1.83 -1.56", "S 0.00 -5.49 0.00", "S -1.59 2.74 0.00", "S 3.17 0.00 0.00", "W -1.59 0.91 -1.56", "W -3.17 -1.83 -1.56"]}}, "orbital_levels_from_the_vacuum_eV": {"about": "A thin slab's edges differ from a thick crystal's, and may be those of either face. An empty level within 1.2 eV of the vacuum is left out.", "r²SCAN+rVV10": {"clean_slab_over_the_whole_zone": {"highest_filled": -5.95, "lowest_empty": -3.98}, "free_adsorbate": {"highest_filled": -4.91, "lowest_empty": -3.91}, "clean_slab_on_the_mesh": {"highest_filled": -6.01, "lowest_empty": -3.9}, "with_the_adsorbate_on_the_mesh": {"highest_filled": -4.98, "lowest_empty": -3.99, "shares_of_those_on_the_adsorbate": [0.98, 0.91]}}, "HSE06": {"clean_slab_over_the_whole_zone": {"highest_filled": -6.12, "lowest_empty": -3.79}, "free_adsorbate": {"highest_filled": -5.95, "lowest_empty": -3.13}, "clean_slab_on_the_mesh": {"highest_filled": -6.19, "lowest_empty": -3.69}, "with_the_adsorbate_on_the_mesh": {"highest_filled": -5.95, "lowest_empty": -3.68, "shares_of_those_on_the_adsorbate": [0.96, 0.0]}}}, "runs_below": "They are those on the slab with its adsorbate, and any that ran out of memory. The references' had like inputs, and are left out with their warnings. The first steps were stopped after six on purpose, which the DFT code can call a failure.", "run_times": ["search for poses with the learned potential PET-MAD-S 1.6.0 and D3 (50 atoms): 404 s on 16 vCPUs (AMD EPYC).", "r²SCAN+rVV10 first steps from several poses in the DFT code, 3 runs (50 atoms): 608 to 1,199 s each on 8 vCPUs (AMD EPYC).", "r²SCAN+rVV10 relaxation, 5 runs (50 atoms): 97 to 2,225 s each on 8 vCPUs (AMD EPYC, Intel Xeon).", "r²SCAN+rVV10 forces at displaced structures, for vibrations, in the DFT code (50 atoms): 2,007 s on 8 vCPUs (Intel Xeon).", "r²SCAN+rVV10 single point (50 atoms): 958 s on 8 vCPUs (Intel Xeon).", "rev-vdW-DF2 and RPBE single points (50 atoms): 1,328 s on 8 vCPUs (Intel Xeon).", "run in the DFT code that needed more memory, 2 runs: 1,649 to 2,653 s each on 8 vCPUs (AMD EPYC, Intel Xeon).", "HSE06 single point (50 atoms): 2,018 s on 16 vCPUs (AMD EPYC).", "run in the DFT code that needed more memory: 7,535 s on 16 vCPUs (Intel Xeon).", "ωB97M-V single point (50 atoms): 6,284 s on 32 vCPUs (Intel Xeon)."]}